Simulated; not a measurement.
{"formula": "CaRh2Bi2", "space_group": "P2_1/m", "property": "orbital make-up of the electronic states", "method": {"name": "r²SCAN, with Löwdin's projections of the states", "program": "our DFT code", "known_error": "In our tests on 61 crystals, our DFT code and VASP agreed within 0.05 eV on a centre and 1 point on a share nine times in ten, but another choice of orbitals often changes a share by 10 to 60% of itself, and typically moves a centre by 0.1 eV, or by 0.3 for an early metal's d and 0.7 for a metal's p."}, "notes": ["Our DFT code projects the states on free atoms' orbitals, made orthogonal by Löwdin's method, and our own script averages over energy, so counts and shares are approximate.", "A shell's centre is the mean energy of the middle 80% of its filled states, over all its element's atoms, and its marks are the means around their 10% and 90% points. Its count includes its share of the bonds, so a formally empty shell has one too.", "Energies are from the Fermi level, and states are counted down to −12 eV, or −17 for Bi 6s and Bi 6p. A shell may have gaps between its marks, so its centre is a mean and needn't be a level. Weight in a distant band can pull a mark far out, and the centre too.", "Densities of states are of both spins, and are converged to about 5%, except beside narrow peaks and in dips. Those at the Fermi level are averaged over about 0.1 eV, so beside a steep edge they take in its tail.", "The rest of the states lies in shells that aren't named, such as most elements' outer s, or in no orbital, as between the atoms. Most metals' empty p shells aren't projected on, so their neighbours' counts and shares take in part of that weight.", "The empty d shell of Ca is projected on for the shares, and not for the counts.", "The d shell of Ca is wide enough to take in part of the neighbours' states, so its weight at the Fermi level can be too high.", "These states are calculated without spin–orbit coupling, which would split Bi 6p."], "values": {"filled_shells": {"Rh 4d": {"electrons_per_atom": 8.6, "centre_eV": -2.2, "lower_mark_eV": -4.0, "upper_mark_eV": -0.8}, "Bi 6s": {"electrons_per_atom": 1.7, "centre_eV": -11.46, "lower_mark_eV": -12.4, "upper_mark_eV": -7.0}, "Bi 6p": {"electrons_per_atom": 3.4, "centre_eV": -3.45, "lower_mark_eV": -5.1, "upper_mark_eV": -0.7}}, "states_at_the_fermi_level_per_eV_per_atom": 0.6, "mean_states_per_eV_per_atom_in_ranges_from_the_fermi_level": {"−1.5 to 0 eV": 0.81, "−0.3 to 0 eV": 0.62, "0 to 0.3 eV": 0.54, "0 to 1.5 eV": 0.47}, "shares_at_the_fermi_level_percent": {"Rh 4d": 49, "Bi 6p": 31, "Ca 3d": 9, "Bi 6s": 4, "the rest": 7}, "states_at_the_fermi_level_per_eV_per_atom_of_its_element": {"Ca 3d": 0.27, "Rh 4d": 0.73, "Bi 6s": 0.057, "Bi 6p": 0.46}}, "structure": {"cell": {"a": 4.929, "b": 4.654, "c": 10.307, "beta": 96.6}, "sites": [["Ca", "2e", 0.2449, 0.25, 0.2638], ["Rh", "2e", 0.2131, 0.25, 0.873], ["Rh", "2e", 0.6734, 0.25, 0.4975], ["Bi", "2e", 0.2081, 0.25, 0.6159], ["Bi", "2e", 0.7429, 0.25, 0.99]], "relaxed_in": "r²SCAN", "starting_structure": "a calculated one from the Alexandria database"}, "ground_state": {"method": "r²SCAN", "program": "our DFT code", "energy_above_hull_meV_per_atom": 103, "magnetic_order": "none"}, "notes_on_the_results": {"notes": ["Within 1.5 eV of the Fermi level the density of states, per eV and atom and averaged over about 0.1 eV, is highest (1.30) at the lower end of that range. Within 1.5 eV of the Fermi level it is lowest (0.34) at the upper end of that range."]}, "run_times": {"this_property": ["Our DFT code, r²SCAN single point with density of states, 2 runs (10 atoms, 224 k-points, 1,372-point k-mesh for the density of states): 47 to 50 s each on 16 vCPUs (Intel Xeon).", "Of these, the runs added for the analysis of the shells (methods run: r²SCAN) used 13 vCPU-minutes.", "Of these, the runs added for the analysis of the Fermi level (methods run: r²SCAN) used 13 vCPU-minutes.", "A calculation may also rest on runs that weren't added for it."]}}